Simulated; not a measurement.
{"formula": "GeSi", "space_group": "F-43m", "property": "point defect", "of": {"defect": "Si on Ge's site"}, "method": {"name": "HSE06 supercell at one k-point, with the atoms held where r²SCAN left them after a search in PBEsol, and corrected for its size", "program": "VASP 6.6.1, with our DFT code for the band gap and the permittivities, and pydefect 0.10.1 for the correction", "known_error": "This sort of defect wasn't checked systematically, but donors' levels deeper than 0.1 eV were 0.3 eV from measured ones on average, and anion vacancies' 0.5 eV."}, "notes": ["VASP then ran HSE06 on one of the defect's structures and on the perfect cell, with the atoms held. Those are the states that were stable in r²SCAN or might become so, and the hybrid hasn't tested any other charge. The valence-band top is the perfect cell's highest level, moved by r²SCAN's step from its k-point to the true top, and the gap of 1.1 eV is HSE06's by our DFT code.", "An electron that might trap itself beside it wasn't sought. Only the nearest neighbours are listed, so longer bonds may be left out."], "caution": "Some of these results are doubtful; see the notes after them.", "structure": {"cell": {"a": 5.545}, "sites": [["Ge", "4a", 0, 0, 0], ["Si", "4c", 0.25, 0.25, 0.25]], "relaxed_in": "r²SCAN", "starting_structure": "a calculated one from the Materials Project"}, "values": {"host_band_gap_eV": 1.1, "stable_charges": [0], "transition_levels": []}, "ground_state": {"method": "r²SCAN", "program": "our DFT code", "energy_above_hull_meV_per_atom": 13, "magnetic_order": "none"}, "notes_on_the_results": {"notes": ["Charges from +2 to −2 were calculated, in a supercell of 54 atoms whose images lie 11.8 Å apart. There, at one mean-value k-point, away from Γ, VASP relaxed 15 defect structures with PBEsol, and then, with r²SCAN, the best at each charge that the defect held. A relaxation stops, often at its first step in the second functional, once it is predicted to gain under 4 meV more in the first or 8 meV in the second, and that gain is counted. One that runs out of steps may have up to 50 meV left. The size correction (after Kumagai and Oba) uses a static permittivity of 13.0.", "The defect is neutral at every Fermi level, with no level found in the gap. No positive state was found to be stable in the gap. No negative state was found to be stable in the gap.", "Counting from the valence-band top, the study from r²SCAN's energies, in the same gap, has no level in the gap.", "At a charge of 0, it has 4 Si at 2.36 Å, where Ge had 4 Si at 2.40 Å.", "Another form of this crystal is 5 meV per atom lower, so this one may be unstable to a distortion that this supercell can't hold.", "The remaining notes are on the crystal's structure and ground state.", "At its size, the gap in r²SCAN is typically 20 to 40% too narrow, by our tests, and can be under half the real one."]}, "run_times": {"this_property": ["Our DFT code, r²SCAN single point (2 atoms, 6×6×6 k-mesh): 2 s on 4 vCPUs (AMD EPYC 9R05).", "Our DFT code, HSE06 single point with band energies (2 atoms, 7×7×7 k-mesh, bands at 2 k-points): 6 s on 16 vCPUs (AMD EPYC).", "Our DFT code, r²SCAN single point with band energies (2 atoms, 432 k-points, bands at 4 k-points): 3 s on 4 vCPUs (Intel Xeon 6975P-C).", "Our DFT code, r²SCAN DFPT Γ-point phonons, permittivity and Born charges with their ground state (2 atoms, 7×7×7 k-mesh, 10×10×10 k-mesh for the density and further k-points of its own for the field's response): 12 s on 4 vCPUs (Intel Xeon 6975P-C).", "pydefect, finite-size charge corrections, 12 runs: 2 to 3 s each on 4 vCPUs, summing to 25 s.", "Its runs, timed or not, include those on the perfect crystal, and the semilocal search for the defect's structures."]}}